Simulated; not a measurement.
{"step": "SiH3N(C(CH3)(NCH3))(CH3)* → Me-amd* + SiH3*", "abbreviations": {"Me-amd": "N,N'-dimethylacetamidinate, C4H9N2"}, "face": "CoSi₂(111)", "about": "Part of a network of reactions for the thermal atomic layer deposition of CoSi2 on itself. The slab was cut from the crystal at rev-vdW-DF2's lattice (a = 5.349 Å), and is 10.7 Å thick, with its lowest 50% of atoms held and Si outermost. In rev-vdW-DF2 it had the lowest surface energy of 18 endings of 9 low-index faces that aren't polar, each in its smallest cell, at chemical potentials midway between those of the film's equilibria with its two neighbouring solids. In rev-vdW-DF2's tests of this slab with Cl, CO and an adatom, a finer k-mesh than the energies' moved an energy of adsorption by up to 0.02 eV (1.6%), a wider cell (where the site was the same) by 0.01 eV (1.2%), and more held layers by 0.09 eV (7.5%), where the percentages are of those energies' mean size.", "method": "Plane-wave PAW DFT in our DFT code. rev-vdW-DF2 made the structures and vibrations, from starts that learned potentials proposed, and r²SCAN+rVV10, optB88-vdW and RPBE are single points on those structures. optB88-vdW is close kin to rev-vdW-DF2, so their agreement shows little, and RPBE has no dispersion, so it binds large fragments too weakly. A star marks what is adsorbed. Each fragment is alone in its cell on a clean face, where a film that grows is crowded and rough. Energies are electronic, with no zero-point energy unless they say so. The slab is Co36Si72, with its lowest 54 atoms held, in a cell of 1.12 nm² by 27.5 Å, with a dipole correction. Its k-mesh is 2×2 shifted for structures and 3×3 shifted for energies, which are extrapolated from a Gaussian smearing of 0.2 eV. Each energy had a search for lower electronic states. rev-vdW-DF2's also tested for a magnet, and the other methods have spin only where it found one. Wavenumbers are with the slab held still, so by the reduced mass the stretch of a bond to one of its atoms is too low, by up to about half where that atom is much the lighter. Reactants and products are each at their lowest found, and apart, from runs that aren't among those timed here. For a metal complex that any cycle doses, a whole silane, H2, O2, O3 and N2O, that is only among the forms in which it lands from the gas. Free molecules and solids were relaxed in rev-vdW-DF2 too, in cells and meshes of their own, and each method has one cutoff for them and the slab. Atoms count as bonded within 1.22 times the sum of their covalent radii plus 0.1 Å, and hollows of different stacking aren't told apart.", "search": "The learned potential PET-MAD began 36 scans and 80 guesses with the bonds half made, and refined the lowest, which it also tried at 24 other places. Another learned potential climbed from 32 copies of the lowest tops. DFT tried 3 of the lowest paths, and a lower one may exist. Moves between sites and conformers are taken to be faster than the step. One calculator jumped between all these structures, which is the likely cause of any warning on its trajectory's energy.", "known_errors": ["Against 15 barriers of small molecules on Ru, Rh, Ir and NiAl, derived from measurements (three are those of functionals that match molecular beams, one of them RPBE), the mean absolute error was 0.41 eV (46% of the mean size) in rev-vdW-DF2, 0.50 (55%) in r²SCAN+rVV10, 0.35 (39%) in optB88-vdW and 0.16 (18%) in RPBE. On average rev-vdW-DF2 put the 7 from the gas 0.56 eV (77%) too low, the 5 splittings on the surface 0.29 eV (31%) too low and the 3 recombinations 0.28 eV (22%) too high. In rev-vdW-DF2, 29 differences between them of over 0.2 eV (0.87 on average) were 58% off, and 86% had the right sign. So rev-vdW-DF2 missed our pass mark (0.2 eV and 25%, with differences under 50% off and 85% right in sign). RPBE met it. Trends between faces are barely tested. No measured case had a halogen, a precursor or a large ligand, or was on Mo or a silicide.", "A random 162 steps were searched again on PET-MAD alone, about three times as hard and from another seed. In rev-vdW-DF2 its top was over 0.1 eV lower (about 14% of a typical barrier) in 24, and that much higher in 11. Only 10 of the lower ones were converged saddles that lead to the products, and those were at most 0.5 eV lower.", "As a test of the program alone, VASP made r²SCAN+rVV10 single points on the same structures for 1099 steps of smaller fragments without spin. Its barriers differed from our DFT code's by a mean 0.004 eV (0.6% of their mean size), and by at most 0.03."], "outcome": "The top is a saddle that was converged on DFT's forces, with a negative curvature along its mode. DFT relaxations from its two sides gave the structures before and after it. Those could stop at 0.05 eV/Å, so either may be a shelf and no true minimum.", "top_above_the_reactants_eV": {"rev-vdW-DF2": 0.78, "r²SCAN+rVV10": 0.66, "optB88-vdW": 0.89, "RPBE": 0.99, "range": "0.33 eV, 40% of their mean size (0.23 eV without RPBE)"}, "top_above_the_free_molecule_eV": {"rev-vdW-DF2": -0.32, "r²SCAN+rVV10": -0.59, "optB88-vdW": -0.28, "RPBE": 1.31, "range": "1.90 eV, 304% of their mean size (0.31 eV without RPBE)", "signs": "differ, but only by RPBE's"}, "reaction_energy_eV": {"rev-vdW-DF2": -1.04, "r²SCAN+rVV10": -1.31, "optB88-vdW": -0.89, "RPBE": -1.04, "range": "0.42 eV, 39% of their mean size (0.42 eV without RPBE)", "signs": "agree"}, "rates": {"about": "By transition-state theory, at kT/h over the highest in free energy of the top and the two sides, with no tunnelling, diffusion or count of equivalent paths. Where two fragments meet, a constant is per site, and is to be multiplied by both coverages. The adsorbate's atoms vibrate harmonically on a rigid slab, with imaginary modes and those under 50 cm⁻¹ raised to that, which understates the entropy of what is loosely bound.", "°C": [200, 300, 400], "forward": {"rev-vdW-DF2_zero_point_change_to_the_top_eV": -0.04, "rev-vdW-DF2_prefactor_over_the_top_at_300_°C_per_s": "7.0e+11", "log10_rate_constant_per_s": {"rev-vdW-DF2": [3.9, 5.3, 6.3], "r²SCAN+rVV10": [5.2, 6.3, 7.2], "optB88-vdW": [2.8, 4.4, 5.5], "RPBE": [1.7, 3.4, 4.7], "range": [3.5, 2.9, 2.5], "range_without_RPBE": [2.4, 1.9, 1.7]}}, "backward": {"rev-vdW-DF2_zero_point_change_to_the_top_eV": 0.0, "rev-vdW-DF2_prefactor_over_the_top_at_300_°C_per_s": "7.6e+11", "log10_rate_constant_per_s": {"rev-vdW-DF2": [-7.5, -4.1, -1.8], "r²SCAN+rVV10": [-9.0, -5.4, -2.8], "optB88-vdW": [-6.9, -3.7, -1.4], "RPBE": [-9.7, -6.0, -3.3], "range": [2.8, 2.3, 1.9], "range_without_RPBE": [2.1, 1.7, 1.4]}}, "from_the_gas": {"about": "Of an ideal gas that is trapped at every collision, and then either leaves or takes this step, on 15 sites a nm².", "collisions_per_site_and_s_at_10_Pa": [7500.0, 6800.0, 6300.0], "log10_chance_per_collision": {"rev-vdW-DF2": [-4.5, -4.9, -5.2], "r²SCAN+rVV10": [-1.6, -2.5, -3.2], "optB88-vdW": [-4.8, -5.2, -5.5], "RPBE": [-21.8, -19.3, -17.4], "range": [20.2, 16.8, 14.2], "range_without_RPBE": [3.2, 2.7, 2.3]}}}, "in_rev-vdW-DF2": {"apart": {"SiH3N(C(CH3)(NCH3))(CH3)*": "N to 1 Si", "Me-amd*": "N to 1 Co; N to 1 Si", "SiH3*": "Si to 1 Co and 3 Si"}, "along_the_path": {"before": {"eV_against_the_top_on_the_structures_mesh": -0.77, "parting_N11–Si16_Å": 1.8, "bonded": "N to 1 Si"}, "top": {"eV_against_the_top_on_the_structures_mesh": 0.0, "parting_N11–Si16_Å": 2.01, "bonded": "N to 1 Si; N to 1 Co; Si to 1 Si"}, "after": {"eV_against_the_top_on_the_structures_mesh": -1.3, "parting_N11–Si16_Å": 3.31, "bonded": "N to 1 Si; N to 1 Co; Si to 1 Si"}}, "at_the_top": {"bonds_to_the_slab_Å": {"N5–Si(s)": [1.87], "N11–Co(s)": [2.25], "Si16–Si(s)": [2.72]}, "own_bonds_Å": {"C1–N5": 1.47, "N5–C6": 1.32, "C6–C7": 1.49, "C6–N11": 1.41, "N11–C12": 1.49, "N11–Si16": 2.01, "Si16–H17": 1.52, "Si16–H18": 1.49, "Si16–H19": 1.5}, "bader_charge_e": -0.31, "bader_charges_e": {"C1": 0.31, "N5": -1.38, "C6": 0.93, "C7": 0.02, "N11": -1.22, "C12": 0.25, "Si16": 2.43}, "work_function_eV": {"clean": 5.15, "with_it": 3.73}, "d_band_centre_of_the_bonded_atoms_when_clean_eV": -1.26, "largest_move_of_a_slab_atom_Å": 0.3, "wavenumbers_cm-1": "254i 67 88 97 115 127 151 189 196 225 246 283 315 334 342 373 383 499 508 547 590 642 779 790 914 924 990 1007 1037 1083 1085 1105 1109 1136 1256 1343 1375 1389 1407 1412 1426 1433 1444 1451 1527 2002 2048 2153 2907 2940 2948 2970 2996 3000 3013 3017 3075", "structure_Å": "C1 0.00 0.00 2.62; H2 1.07 0.25 2.73; H3 -0.49 -0.06 3.60; H4 -0.47 0.80 2.03; N5 -0.19 -1.26 1.88; C6 0.03 -2.42 2.46; C7 0.83 -2.54 3.71; H8 1.25 -1.58 4.03; H9 0.22 -2.95 4.53; H10 1.67 -3.24 3.55; N11 -0.56 -3.55 1.87; C12 -0.13 -4.85 2.46; H13 -0.65 -5.65 1.92; H14 0.95 -5.01 2.33; H15 -0.38 -4.91 3.53; Si16 -2.47 -3.48 2.49; H17 -1.98 -3.24 3.90; H18 -3.01 -2.17 2.04; H19 -3.48 -4.56 2.78; Si(s) -0.50 -1.16 0.03; Co(s) -0.49 -3.44 -0.38; Si(s) -2.52 -4.56 -0.01"}}, "notes": ["SiH3N(C(CH3)(NCH3))(CH3)* is taken as it lands from the gas, with no full bond from its Si to the slab. A form with one may be much lower, and may be the one in which it lands on another face.", "In RPBE the reactant lies above the free molecule at this structure, so that method's rates here mean little."], "run_times": ["a search for a fragment's poses with the learned potential PET-MAD (127 atoms): 1,756 s on 16 vCPUs (AMD EPYC).", "a search for a step's saddles with the learned potential PET-MAD (127 atoms): 7,309 s on 16 vCPUs (AMD EPYC).", "rev-vdW-DF2 search for a saddle and its ends in our DFT code, with the learned potential PET-MAD choosing the steps, 2 runs (127 atoms): 409 to 586 s each on 16 vCPUs (AMD EPYC).", "rev-vdW-DF2 relaxation of a slab in our DFT code (108 atoms): 32 s on 16 vCPUs (AMD EPYC).", "rev-vdW-DF2 single point on a slab in our DFT code, with a search for lower electronic states, 3 runs (108 to 127 atoms): 19 to 265 s each on 16 vCPUs (AMD EPYC).", "r²SCAN+rVV10 single point on a slab in our DFT code, with a search for lower electronic states, 2 runs (108 to 127 atoms): 115 to 156 s each on 16 vCPUs (AMD EPYC).", "optB88-vdW single point on a slab in our DFT code, with a search for lower electronic states, 2 runs (108 to 127 atoms): 45 to 59 s each on 16 vCPUs (AMD EPYC).", "RPBE single point on a slab in our DFT code, with a search for lower electronic states, 2 runs (108 to 127 atoms): 34 to 38 s each on 16 vCPUs (AMD EPYC).", "searches for saddles and their ends with a learned potential, and not DFT (127 atoms): 26 s on one shared H100.", "rev-vdW-DF2 force constants of an adsorbate by finite differences in our DFT code, 4 runs (127 atoms): 387 to 562 s each on 16 vCPUs (AMD EPYC)."]}